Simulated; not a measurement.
{"formula": "Ag2MgSiTe4", "space_group": "I-42m", "property": "point defect", "of": {"defect": "Ag vacancy"}, "method": {"name": "r²SCAN+rVV10 supercell at one k-point, searched from several starting structures in PBEsol, corrected for its size, and set against HSE06's band edges", "program": "VASP 6.6.1, with our DFT code for the band edges and the permittivity, and pydefect 0.10.1 for the correction"}, "notes": ["Charges from +1 to −1 were calculated, in a supercell of 48 atoms whose images lie 11.7 Å apart. There, at one mean-value k-point, away from Γ, VASP relaxed six defect structures with PBEsol, and then, with r²SCAN+rVV10, the best at each charge that the defect held. A relaxation stops, often at its first step in the second functional, once it is predicted to gain under 4 meV more in the first or 8 meV in the second, and that gain is counted. One that runs out of steps may have up to 50 meV left. The size correction (after Kumagai and Oba) uses a static permittivity of 9.8 to 9.9 by axis.", "The remaining notes are on the crystal's structure and ground state.", "r²SCAN+rVV10 puts Cu's and Ag's filled d levels too high, so such a compound's gap is typically 0.6 to 1.1 eV too narrow, and can close.", "With spin–orbit coupling a gap in r²SCAN+rVV10 is usually too narrow, so it needn't be nearer the real one than the gap without."], "values": {"host_band_gap_eV": 1.42, "stable_charges": [0, -1], "transition_levels": [{"charges": "0/-1", "above_valence_band_eV": 0.07, "below_conduction_band_eV": 1.35, "kind": "shallow acceptor"}], "formation_energy_with_fermi_level_at_valence_band_top_eV": {"0": 0.59, "-1": 0.67}, "formation_energy_with_fermi_level_in_mid_gap_eV": -0.04, "growth_for_these_energies": {"favours_the_defect": "most", "chemical_potentials_from_elements_at_0_K_eV": {"Ag": -0.08}, "in_equilibrium_with": ["the phases into which the crystal would decompose, in its place", "solid MgTe from the Materials Project", "solid MgTe₂ from the Materials Project", "solid Si₂Te₃ from our own calculations", "solid Ag₈SiTe₆ from Alexandria"]}}, "structure": {"cell": {"a": 6.27, "c": 12.535}, "sites": [["Ag", "4d", 0, 0.5, 0.25], ["Mg", "2a", 0, 0, 0], ["Si", "2b", 0, 0, 0.5], ["Te", "8i", 0.2297, 0.2297, 0.3799]], "relaxed_in": "r²SCAN+rVV10", "starting_structure": "a calculated one, made by putting other elements into a structure from the Materials Project or the Crystallography Open Database and relaxing it with the learned potential PET-OMat"}, "ground_state": {"method": "r²SCAN+rVV10", "program": "our DFT code", "energy_above_hull_meV_per_atom": 30, "magnetic_order": "none"}, "notes_on_the_results": {"notes": ["Aligned by the mean electrostatic potential, HSE06's valence-band top lies 0.31 eV below r²SCAN+rVV10's, and its conduction-band bottom 0.14 eV above r²SCAN+rVV10's, whose gap is 0.97 eV with the supercell's settings. These values leave out spin–orbit coupling, which narrows the ground state's gap by 0.18 eV. Unless it is said below, a deep level stays put while those edges move, so its depth changes by that edge's shift.", "The level (0/−1) is shallow: no deeper state of its hole was found by a search that began in PBEsol, and a hydrogen-like model with a calculated band mass of 0.52 free-electron masses binds it by roughly 0.073 eV.", "At a charge of −1, its 4 nearest Te (at first 2.76 Å away) move about 0.25 Å inwards.", "These energies put the crystal 30 meV per atom above its competing phases of other formulas, which is within the functional's error, so it is taken as level with them, which narrows the chemical potentials' range or fixes them.", "With the Fermi level less than 0.76 eV below the conduction-band bottom its energy is below zero, so it would form until it had pushed the Fermi level back."], "on_the_method": {"known_error": "This sort of defect wasn't checked systematically, but donors' levels deeper than 0.1 eV were 0.4 eV from measured ones on average, and anion vacancies' 0.6 eV; formation energies were 0.5 eV off for Schottky and Frenkel pairs, nearly all in halides, and a like calculation of neutral oxygen vacancies was 0.8 eV off."}}, "run_times": {"this_property": ["Our DFT code, r²SCAN single point, 2 runs (8 atoms): 10 s (36 k-points) and 12 s (147 k-points) on 4 vCPUs (AMD EPYC).", "Our DFT code, r²SCAN single point with band energies, 2 runs (8 atoms, 36 k-points): 12 s (bands at 17 k-points) and 16 s (bands at 39 k-points) on 4 vCPUs (AMD EPYC).", "Our DFT code, HSE06 single point with band energies (8 atoms, 75 k-points, bands at 3 k-points): 78 s on 16 vCPUs (AMD EPYC).", "Our DFT code, r²SCAN single point with band energies (8 atoms, 75 k-points, bands at 4 k-points): 12 s on 4 vCPUs (Intel Xeon Platinum 8488C).", "Our DFT code, r²SCAN DFPT Γ-point phonons, permittivity and Born charges with their ground state (8 atoms, 5×5×5 k-mesh, 7×7×7 k-mesh for the density and further k-points of its own for the field's response): 4.6 min on 4 vCPUs (Intel Xeon 6975P-C).", "pydefect, finite-size charge corrections, 5 runs: 2 to 3 s each on 4 vCPUs, summing to 11 s.", "Its runs, timed or not, include those on the perfect crystal, and any on an element, but not those behind its hull of competing phases."]}}